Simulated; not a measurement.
{"formula": "AgSbF6", "space_group": "P-31c", "property": "effective masses", "method": {"name": "r²SCAN without spin–orbit coupling or phonons, as the bare bands' conductivity masses, averaged over each edge's carriers at 300 K", "program": "The DFT code and BoltzTraP2 26.3.1", "known_error": "We have no test on bands as narrow as its holes', whose masses depend strongly on the functional, and whose real carriers often hop as small polarons, while in our tests the electrons' masses of 12 semiconductors were 8% off HSE06's."}, "notes": ["A carrier's mass is the harmonic mean over directions.", "The distance to the next band is the least at one k-point, among the states within 0.1 eV of the edge.", "Spin–orbit coupling on its heavy atoms can change the masses markedly.", "Spin–orbit coupling splits a degenerate valence top, and can make the holes' density-of-states mass lighter.", "The remaining notes are on the crystal's structure and ground state.", "r²SCAN puts Cu's and Ag's filled d levels too high, so such a compound's gap is typically 1 to 2 eV too narrow, and can close."], "caution": "Some of these results are doubtful; see the notes after them.", "values": {"electron_mass_mₑ": 0.63, "electron_masses_by_direction_mₑ": {"in the ab plane": 0.65, "along c": 0.59}, "electron_density_of_states_mass_mₑ": 0.62, "effective_density_of_conduction_states_at_300_K_per_cm3": 1.2e+19, "conduction_bottom_at": "Γ", "distance_to_the_next_conduction_band_eV": 1.02, "hole_mass_mₑ": 14, "hole_masses_by_direction_mₑ": {"in the ab plane": 30, "along c": 6.4}, "hole_density_of_states_mass_mₑ": 23, "effective_density_of_valence_states_at_300_K_per_cm3": 2.8e+21, "valence_top_at": "Γ", "distance_to_the_next_valence_band_eV": 0.0}, "structure": {"cell": {"a": 5.267, "c": 10.605}, "sites": [["Ag", "2c", "1/3", "2/3", 0.25], ["Sb", "2b", 0, 0, 0], ["F", "12i", -0.0073, 0.2892, 0.1044]], "relaxed_in": "r²SCAN", "starting_structure": "a calculated one from the Alexandria database"}, "ground_state": {"method": "r²SCAN", "program": "dft", "energy_above_hull_meV_per_atom": 0, "magnetic_order": "none"}, "notes_on_the_results": {"notes": ["Two bands meet at the valence top, to within 5 meV.", "A check of the slopes at some points suggests that the interpolation makes the holes about 11% too heavy."]}, "run_times": {"this_property": ["r²SCAN single point with band energies (16 atoms, 48 k-points, bands at 35 k-points): 15 s on 4 vCPUs (AMD EPYC).", "r²SCAN single point with band energies, 4 runs (16 atoms, 48 k-points): from 14 s (bands at 192 k-points) to 22 s (bands at 320 k-points) on 16 vCPUs (AMD EPYC), summing to 65 s.", "BoltzTraP2, band interpolation and Boltzmann transport (16 atoms, 5 bands, 403 irreducible k-points): 6 s on 4 vCPUs (AMD EPYC).", "Together these used 19 vCPU-minutes."]}}